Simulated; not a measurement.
{"formula": "TiAg4", "space_group": "I4/m", "property": "magnetic ground state among collinear orders", "method": {"name": "r²SCAN", "program": "dft", "known_error": "On metals with no moment on V to Ni or in an f shell in our tests, it told rightly whether a magnet has a net moment or is an antiferromagnet in 4 of 7, gave moments to 7 of 18 that have no magnetic order, and made weak magnets' moments several times too large. Its competing phases and elements may have used any of our builds. Put on one zero, their energies agreed within 0.13 meV per atom in nine of ten, but about one magnetic run in fifty ended in another state."}, "notes": ["The moments are spins alone, and a site's is that within a sphere whose radius is about 0.4 of its atom's shortest bond.", "r²SCAN can give a metal moments that are too large, or that the real one lacks, and can choose the wrong order."], "caution": "Some of these results are doubtful; see the notes after them.", "values": {"magnetic_order": "antiferromagnetic", "kind_of_order_is_decided_in_this_method": true, "net_moment_μB_per_formula_unit": 0.0, "site_moments_μB": {"Ti": [1.01, -1.01]}, "list_of_orders": [{"order": "the ground state's order (spins opposed in none of the Ti–Ti pairs at 4.00 Å, all at 5.01 Å and none at 6.50 Å)", "energy_meV_per_magnetic_atom": -62}, {"order": "spins opposed in all of the Ti–Ti pairs at 4.00 Å, half at 5.01 Å and half at 6.50 Å", "energy_meV_per_magnetic_atom": -29}, {"order": "spins opposed in none of the Ti–Ti pairs at 4.00 Å, half at 5.01 Å and all at 6.50 Å (0.8 μB on Ti)", "energy_meV_per_magnetic_atom": -24}, {"order": "spins opposed in all of the Ti–Ti pairs at 4.00 Å, half at 5.01 Å and none at 6.50 Å", "energy_meV_per_magnetic_atom": -24}, {"order": "parallel spins (0.5 μB on Ti)", "energy_meV_per_magnetic_atom": 0}]}, "structure": {"cell": {"a": 6.495, "c": 4.03}, "sites": [["Ti", "2a", 0, 0, 0], ["Ag", "8h", 0.2021, 0.3973, 0]], "relaxed_in": "r²SCAN", "starting_structure": "a calculated one from the Open Quantum Materials Database"}, "ground_state": {"method": "r²SCAN", "program": "dft", "energy_above_hull_meV_per_atom": 72}, "notes_on_the_results": {"notes": ["By their coarse meshes of k-points, the list's energies can be several meV off.", "Learned potentials relaxed some other structures of this formula and put them higher, and DFT didn't calculate them, so one may still be lower.", "Spins are parallel out to 4.03 Å, and opposed in all of the Ti–Ti pairs at 5.02 Å and in none at 6.49 Å. The spins form alternating (100) layers, 3.2 Å apart.", "This is the lowest state found from eight collinear starts. The list's distances and energies, per Ti, are from rougher runs with fewer k-points, on the structure relaxed from parallel spins. With the two compared states relaxed and with the full k-points, this state lies 65 meV per Ti below parallel spins. The list leaves out further states, from −12.6 up."]}}